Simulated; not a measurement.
{"formula": "YPSe3S", "space_group": "P-1", "property": "band gap", "method": {"name": "HSE06, without phonons or spin–orbit coupling, but for the values that name the coupling", "program": "dft", "known_error": "In our tests on 150 semiconductors to which it gave 1 to 4 eV, HSE06 missed the measured gap by 0.3 eV on average, and was up to about 1 eV too narrow in ionic ones."}, "notes": ["HSE06's band edges were sought on its k-mesh, at points where the ground state's bands lie at or near their edges, and where its own levels pointed to a narrower gap. So a place that symmetry doesn't fix is usually taken from those bands, and is only rough.", "Coordinates of k are in the reciprocal axes of the conventional cell."], "structure": {"cell": {"a": 6.57, "b": 6.746, "c": 7.033, "alpha": 87.66, "beta": 87.79, "gamma": 84.62}, "sites": [["Y", "2i", 0.2059, 0.2075, 0.0619], ["P", "2i", 0.2987, 0.7579, 0.7956], ["Se", "2i", 0.104, 0.5129, 0.7518], ["Se", "2i", 0.3791, 0.7676, 0.1005], ["Se", "2i", 0.4315, 0.2573, 0.3902], ["S", "2i", 0.0945, 0.0055, 0.7461]], "relaxed_in": "r²SCAN+rVV10", "starting_structure": "a calculated one from the Open Quantum Materials Database"}, "values": {"band_gap_eV": 2.17, "gap_type": "indirect", "valence_top_at": "near k = (−0.46, 0.01, 0.21)", "conduction_bottom_at": "near k = (0.11, 0.03, 0.29)", "least_direct_gap_eV": 2.21, "least_direct_gap_at": "near k = (0.13, 0.02, 0.36)", "band_gap_with_spin_orbit_eV": 2.16}, "ground_state": {"method": "r²SCAN+rVV10", "program": "dft", "energy_above_hull_meV_per_atom": 1, "band_gap_eV": 1.61, "magnetic_order": "none"}, "notes_on_the_results": {"notes": ["The gap with spin–orbit coupling is HSE06's, less the 0.01 eV that the coupling takes from the gap in r²SCAN on this structure."]}, "run_times": {"this_property": ["HSE06 single point with band energies (12 atoms, 36 k-points, bands at 8 k-points): 34 s on 16 vCPUs (AMD EPYC).", "r²SCAN single point (12 atoms, 36 k-points): 18 s on 4 vCPUs (Intel Xeon).", "r²SCAN single point (12 atoms, 144 k-points): 14 s on 16 vCPUs (AMD EPYC).", "r²SCAN single point with band energies, 2 runs (12 atoms, 36 k-points): 16 s (bands at 126 k-points) and 19 s (bands at 95 k-points) on 16 vCPUs.", "r²SCAN single point with band energies (12 atoms, 36 k-points, bands at 30 k-points): 18 s on 4 vCPUs (AMD EPYC).", "r²SCAN+SOC single point with band energies (12 atoms, 36 k-points, with a search for the band edges over many further k-points): 26 s on 16 vCPUs (AMD EPYC).", "Together these used 31 vCPU-minutes.", "Of these, the runs added for a study of the band edges with spin–orbit coupling (methods run: r²SCAN, r²SCAN+SOC) used 22 vCPU-minutes.", "A calculation may also rest on runs that weren't added for it."]}}